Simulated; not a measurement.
{"material": "amorphous Tm₀.₇Sc₀.₃O₀.₉₁N₀.₃₉ on GaN", "family": "amorphous insulators on GaN and silicon carbide", "design": {"channel": "GaN", "host": "Tm", "guest": "Sc", "share": 0.3, "nitrogen": 0.3}, "what": "one periodic stack of amorphous Tm₀.₇Sc₀.₃O₀.₉₁N₀.₃₉ and GaN(0001), with two interfaces", "formula": "Ga120Sc14Tm33H18N141O48", "method": "Quenched from the melt with the learned potential PET-MAD, and partly relaxed in r²SCAN (our DFT code) with the channel's inner planes held. The barriers use this stack's line-up, HSE06 edges for the channel, and dielectric-dependent PBE0 edges for the vibrating glass. The channel is two mirrored halves, whose backs are capped with hydrogen and face each other across a gap.", "check_against_measurements": {"summary": "Barriers for holes were compared with 18 photoemission values from three groups, mostly of simple oxides on GaN. A change of insulator within one group's values was 0.63 eV off, against 1.03 eV for predicting no change, but among the metal oxides alone it was hardly better than predicting no change. Barriers for electrons failed the same check (1.6 eV off, no better than no change), and oxynitrides, the interface's own dipole and the other properties are unchecked.", "properties": {"barrier for holes": {"bar": "missed, with an error in a change of 0.63 eV, where 0.5 was allowed and predicting no change gives 1.03", "least_change_taken_as_resolved": "0.65 eV"}}, "failed": {"barrier for electrons": "an error in a change of 1.63 eV, against a bar of 0.50 and 1.60 for predicting no change"}}, "known_limit": "Against 12 measured cases on GaN and SiC, ten of this method's conduction edges were within about 0.8 eV, as often high as low. MgO's was about 3 eV too low, and that of an oxide of Al and Ti 1.5 eV too high. So a change in the barrier for electrons between insulators was no better than predicting none. Where our DFT code holds a lanthanide's 4f shell in the core, it uses pslibrary's PAW files with an added f projector. That projector was set by agreement with VASP, so a repeat in VASP isn't wholly independent.", "caveats": ["The learned potential treated Tm as Lu. DFT has Tm with its 4f shell in the core, so the edges leave out any 4f levels.", "By our own rule, a cell is partly crystallised if its cations' strongest Bragg peak is over half a perfect crystal's. Glassy ones have 0.15 to 0.4 of it, and some lie between.", "The hybrid's gaps of these glasses can miss those of real films by about 2 eV either way. Silica's is 9.9 eV against a measured 8.9 (Afanas'ev and Stesmans, 2000), and MgO's barriers on GaN are 2.3 eV for holes and 0.1 for electrons, against a measured 1.2 and 2.8 (Supardan and colleagues, 2019)."], "quench_ps": 13.8, "partly_crystallised": false, "strongest_bragg_peak_of_the_cations": 0.221, "barriers_ev": {"electrons": 1.285, "holes": -0.63}, "r2scan_gap_at_one_k_point_ev": 1.128, "largest_force_left_ev_angstrom": 0.077, "structure_from_learned_potential": {"lattice_angstrom": [[9.567, 5.524, 0.0], [-9.567, 5.524, 0.0], [0.0, 0.0, 47.244]], "sites_fractional": [["Ga", 0.9936, 0.5007, 0.5934], ["Ga", 0.1695, 0.8411, 0.593], ["Ga", 0.9979, 0.0044, 0.5865], ["Ga", 0.1716, 0.3417, 0.5963], ["Ga", 0.3253, 0.6662, 0.5952], ["Ga", 0.3349, 0.1741, 0.5946], ["Ga", 0.5096, 0.5089, 0.595], ["Ga", 0.6626, 0.8366, 0.5946], ["Ga", 0.4962, 0.0037, 0.5943], ["Ga", 0.658, 0.3288, 0.5933], ["Ga", 0.8278, 0.667, 0.587], ["Ga", 0.8315, 0.1716, 0.5954], ["N", 0.1604, 0.6688, 0.5803], ["N", 0.3334, 0.0076, 0.58], ["N", 0.166, 0.1715, 0.5811], ["N", 0.3373, 0.5053, 0.5815], ["N", 0.4946, 0.8347, 0.5814], ["N", 0.4974, 0.3366, 0.5795], ["N", 0.6684, 0.677, 0.5785], ["N", 0.8303, 0.0036, 0.5809], ["N", 0.665, 0.1654, 0.58], ["N", 0.8266, 0.4995, 0.5797], ["N", 0.9977, 0.8355, 0.5802], ["N", 0.0018, 0.3365, 0.5814], ["Ga", 0.1665, 0.6664, 0.5389], ["Ga", 0.3346, 0.0019, 0.5388], ["Ga", 0.1694, 0.1701, 0.5385], ["Ga", 0.334, 0.501, 0.5398], ["Ga", 0.4986, 0.8333, 0.5395], ["Ga", 0.4999, 0.334, 0.5388], ["Ga", 0.6646, 0.6674, 0.5376], ["Ga", 0.8305, 0.0004, 0.5384], ["Ga", 0.6662, 0.1659, 0.5389], ["Ga", 0.8324, 0.498, 0.5379], ["Ga", 0.0011, 0.8333, 0.5372], ["Ga", 0.0007, 0.3333, 0.5396], ["N", 0.0, 0.5, 0.5254], ["N", 0.1667, 0.8333, 0.5254], ["N", 0.0, 0.0, 0.5254], ["N", 0.1667, 0.3333, 0.5254], ["N", 0.3333, 0.6667, 0.5254], ["N", 0.3333, 0.1667, 0.5254], ["N", 0.5, 0.5, 0.5254], ["N", 0.6667, 0.8333, 0.5254], ["N", 0.5, 0.0, 0.5254], ["N", 0.6667, 0.3333, 0.5254], ["N", 0.8333, 0.6667, 0.5254], ["N", 0.8333, 0.1667, 0.5254], ["Ga", 0.0, 0.5, 0.4839], ["Ga", 0.1667, 0.8333, 0.4839], ["Ga", 0.0, 0.0, 0.4839], ["Ga", 0.1667, 0.3333, 0.4839], ["Ga", 0.3333, 0.6667, 0.4839], ["Ga", 0.3333, 0.1667, 0.4839], ["Ga", 0.5, 0.5, 0.4839], ["Ga", 0.6667, 0.8333, 0.4839], ["Ga", 0.5, 0.0, 0.4839], ["Ga", 0.6667, 0.3333, 0.4839], ["Ga", 0.8333, 0.6667, 0.4839], ["Ga", 0.8333, 0.1667, 0.4839], ["N", 0.1667, 0.6667, 0.4704], ["N", 0.3333, 1.0, 0.4704], ["N", 0.1667, 0.1667, 0.4704], ["N", 0.3333, 0.5, 0.4704], ["N", 0.5, 0.8333, 0.4704], ["N", 0.5, 0.3333, 0.4704], ["N", 0.6667, 0.6667, 0.4704], ["N", 0.8333, 1.0, 0.4704], ["N", 0.6667, 0.1667, 0.4704], ["N", 0.8333, 0.5, 0.4704], ["N", 0.0, 0.8333, 0.4704], ["N", 1.0, 0.3333, 0.4704], ["Ga", 0.1667, 0.6667, 0.429], ["Ga", 0.3333, 1.0, 0.429], ["Ga", 0.1667, 0.1667, 0.429], ["Ga", 0.3333, 0.5, 0.429], ["Ga", 0.5, 0.8333, 0.429], ["Ga", 0.5, 0.3333, 0.429], ["Ga", 0.6667, 0.6667, 0.429], ["Ga", 0.8333, 1.0, 0.429], ["Ga", 0.6667, 0.1667, 0.429], ["Ga", 0.8333, 0.5, 0.429], ["Ga", 0.0, 0.8333, 0.429], ["Ga", 1.0, 0.3333, 0.429], ["N", 0.0, 0.5, 0.4154], ["N", 0.1667, 0.8333, 0.4154], ["N", 0.0, 0.0, 0.4154], ["N", 0.1667, 0.3333, 0.4154], ["N", 0.3333, 0.6667, 0.4154], ["N", 0.3333, 0.1667, 0.4154], ["N", 0.5, 0.5, 0.4154], ["N", 0.6667, 0.8333, 0.4154], ["N", 0.5, 0.0, 0.4154], ["N", 0.6667, 0.3333, 0.4154], ["N", 0.8333, 0.6667, 0.4154], ["N", 0.8333, 0.1667, 0.4154], ["Ga", 0.0, 0.5, 0.374], ["Ga", 0.1667, 0.8333, 0.374], ["Ga", 0.0, 0.0, 0.374], ["Ga", 0.1667, 0.3333, 0.374], ["Ga", 0.3333, 0.6667, 0.374], ["Ga", 0.3333, 0.1667, 0.374], ["Ga", 0.5, 0.5, 0.374], ["Ga", 0.6667, 0.8333, 0.374], ["Ga", 0.5, 0.0, 0.374], ["Ga", 0.6667, 0.3333, 0.374], ["Ga", 0.8333, 0.6667, 0.374], ["Ga", 0.8333, 0.1667, 0.374], ["N", 0.1667, 0.6667, 0.3604], ["N", 0.3333, 1.0, 0.3604], ["N", 0.1667, 0.1667, 0.3604], ["N", 0.3333, 0.5, 0.3604], ["N", 0.5, 0.8333, 0.3604], ["N", 0.5, 0.3333, 0.3604], ["N", 0.6667, 0.6667, 0.3604], ["N", 0.8333, 1.0, 0.3604], ["N", 0.6667, 0.1667, 0.3604], ["N", 0.8333, 0.5, 0.3604], ["N", 0.0, 0.8333, 0.3604], ["N", 1.0, 0.3333, 0.3604], ["H", 0.3333, 1.0, 0.3389], ["H", 0.1667, 0.1667, 0.3389], ["H", 0.3333, 0.5, 0.3389], ["H", 0.5, 0.8333, 0.3389], ["H", 0.6667, 0.6667, 0.3389], ["H", 0.6667, 0.1667, 0.3389], ["H", 0.8333, 0.5, 0.3389], ["H", 0.0, 0.8333, 0.3389], ["H", 1.0, 0.3333, 0.3389], ["Ga", 0.0128, 0.5197, 0.9999], ["Ga", 0.1517, 0.8087, 0.9989], ["Ga", 0.0042, 0.0043, 0.994], ["Ga", 0.1578, 0.3319, 0.0008], ["Ga", 0.3373, 0.6623, 0.9991], ["Ga", 0.3269, 0.1587, 0.9976], ["Ga", 0.4861, 0.4858, 0.0035], ["Ga", 0.6688, 0.8187, 0.9965], ["Ga", 0.4938, 0.9874, 0.9971], ["Ga", 0.6692, 0.3429, 0.0006], ["Ga", 0.8351, 0.6676, 0.0058], ["Ga", 0.8283, 0.1649, 0.007], ["N", 0.1802, 0.6666, 0.0167], ["N", 0.3232, 0.9874, 0.0111], ["N", 0.1645, 0.1658, 0.0121], ["N", 0.3253, 0.4949, 0.0151], ["N", 0.507, 0.8288, 0.0122], ["N", 0.4951, 0.3218, 0.0142], ["N", 0.6614, 0.6543, 0.0147], ["N", 0.8333, 0.9969, 0.0114], ["N", 0.6601, 0.1664, 0.0122], ["N", 0.8366, 0.5014, 0.0147], ["N", 0.9994, 0.838, 0.0126], ["N", 0.9923, 0.3382, 0.014], ["Ga", 0.1691, 0.6672, 0.0563], ["Ga", 0.3319, 0.9981, 0.0534], ["Ga", 0.1668, 0.1663, 0.0539], ["Ga", 0.3317, 0.5005, 0.0557], ["Ga", 0.5005, 0.8323, 0.0538], ["Ga", 0.4986, 0.3308, 0.0553], ["Ga", 0.6652, 0.6658, 0.056], ["Ga", 0.8337, 0.997, 0.0545], ["Ga", 0.6635, 0.1661, 0.0552], ["Ga", 0.834, 0.4991, 0.0561], ["Ga", 0.0023, 0.8362, 0.0549], ["Ga", 0.001, 0.3359, 0.0558], ["N", 0.0, 0.5, 0.0685], ["N", 0.1667, 0.8333, 0.0685], ["N", 0.0, 0.0, 0.0685], ["N", 0.1667, 0.3333, 0.0685], ["N", 0.3333, 0.6667, 0.0685], ["N", 0.3333, 0.1667, 0.0685], ["N", 0.5, 0.5, 0.0685], ["N", 0.6667, 0.8333, 0.0685], ["N", 0.5, 0.0, 0.0685], ["N", 0.6667, 0.3333, 0.0685], ["N", 0.8333, 0.6667, 0.0685], ["N", 0.8333, 0.1667, 0.0685], ["Ga", 0.0, 0.5, 0.1099], ["Ga", 0.1667, 0.8333, 0.1099], ["Ga", 0.0, 0.0, 0.1099], ["Ga", 0.1667, 0.3333, 0.1099], ["Ga", 0.3333, 0.6667, 0.1099], ["Ga", 0.3333, 0.1667, 0.1099], ["Ga", 0.5, 0.5, 0.1099], ["Ga", 0.6667, 0.8333, 0.1099], ["Ga", 0.5, 0.0, 0.1099], ["Ga", 0.6667, 0.3333, 0.1099], ["Ga", 0.8333, 0.6667, 0.1099], ["Ga", 0.8333, 0.1667, 0.1099], ["N", 0.1667, 0.6667, 0.1235], ["N", 0.3333, 1.0, 0.1235], ["N", 0.1667, 0.1667, 0.1235], ["N", 0.3333, 0.5, 0.1235], ["N", 0.5, 0.8333, 0.1235], ["N", 0.5, 0.3333, 0.1235], ["N", 0.6667, 0.6667, 0.1235], ["N", 0.8333, 1.0, 0.1235], ["N", 0.6667, 0.1667, 0.1235], ["N", 0.8333, 0.5, 0.1235], ["N", 0.0, 0.8333, 0.1235], ["N", 1.0, 0.3333, 0.1235], ["Ga", 0.1667, 0.6667, 0.1649], ["Ga", 0.3333, 1.0, 0.1649], ["Ga", 0.1667, 0.1667, 0.1649], ["Ga", 0.3333, 0.5, 0.1649], ["Ga", 0.5, 0.8333, 0.1649], ["Ga", 0.5, 0.3333, 0.1649], ["Ga", 0.6667, 0.6667, 0.1649], ["Ga", 0.8333, 1.0, 0.1649], ["Ga", 0.6667, 0.1667, 0.1649], ["Ga", 0.8333, 0.5, 0.1649], ["Ga", 0.0, 0.8333, 0.1649], ["Ga", 1.0, 0.3333, 0.1649], ["N", 0.0, 0.5, 0.1785], ["N", 0.1667, 0.8333, 0.1785], ["N", 0.0, 0.0, 0.1785], ["N", 0.1667, 0.3333, 0.1785], ["N", 0.3333, 0.6667, 0.1785], ["N", 0.3333, 0.1667, 0.1785], ["N", 0.5, 0.5, 0.1785], ["N", 0.6667, 0.8333, 0.1785], ["N", 0.5, 0.0, 0.1785], ["N", 0.6667, 0.3333, 0.1785], ["N", 0.8333, 0.6667, 0.1785], ["N", 0.8333, 0.1667, 0.1785], ["Ga", 0.0, 0.5, 0.2199], ["Ga", 0.1667, 0.8333, 0.2199], ["Ga", 0.0, 0.0, 0.2199], ["Ga", 0.1667, 0.3333, 0.2199], ["Ga", 0.3333, 0.6667, 0.2199], ["Ga", 0.3333, 0.1667, 0.2199], ["Ga", 0.5, 0.5, 0.2199], ["Ga", 0.6667, 0.8333, 0.2199], ["Ga", 0.5, 0.0, 0.2199], ["Ga", 0.6667, 0.3333, 0.2199], ["Ga", 0.8333, 0.6667, 0.2199], ["Ga", 0.8333, 0.1667, 0.2199], ["N", 0.1667, 0.6667, 0.2334], ["N", 0.3333, 1.0, 0.2334], ["N", 0.1667, 0.1667, 0.2334], ["N", 0.3333, 0.5, 0.2334], ["N", 0.5, 0.8333, 0.2334], ["N", 0.5, 0.3333, 0.2334], ["N", 0.6667, 0.6667, 0.2334], ["N", 0.8333, 1.0, 0.2334], ["N", 0.6667, 0.1667, 0.2334], ["N", 0.8333, 0.5, 0.2334], ["N", 0.0, 0.8333, 0.2334], ["N", 1.0, 0.3333, 0.2334], ["H", 0.3333, 1.0, 0.255], ["H", 0.1667, 0.1667, 0.255], ["H", 0.3333, 0.5, 0.255], ["H", 0.5, 0.8333, 0.255], ["H", 0.6667, 0.6667, 0.255], ["H", 0.6667, 0.1667, 0.255], ["H", 0.8333, 0.5, 0.255], ["H", 0.0, 0.8333, 0.255], ["H", 1.0, 0.3333, 0.255], ["Sc", 0.5261, 0.1778, 0.9468], ["Tm", 0.0499, 0.1362, 0.7933], ["O", 0.0803, 0.6157, 0.9085], ["Tm", 0.6903, 0.7, 0.6605], ["N", 0.4806, 0.1353, 0.6906], ["Tm", 0.1044, 0.6775, 0.769], ["O", 0.4393, 0.68, 0.7379], ["N", 0.0157, 0.0184, 0.954], ["Tm", 0.337, 0.9948, 0.7224], ["Tm", 0.2986, 0.4531, 0.938], ["O", 0.6679, 0.9926, 0.6888], ["N", 0.1287, 0.5456, 0.7396], ["O", 0.6493, 0.9752, 0.7484], ["O", 0.1899, 0.3553, 0.6357], ["O", 0.7038, 0.3807, 0.8679], ["O", 0.5008, 0.682, 0.6835], ["Sc", 0.767, 0.6462, 0.7551], ["O", 0.657, 0.8358, 0.6335], ["O", 0.2281, 0.9146, 0.9117], ["O", 0.2409, 0.531, 0.8598], ["Sc", 0.088, 0.322, 0.8718], ["O", 0.7877, 0.6309, 0.7982], ["O", 0.5836, 0.0569, 0.8645], ["N", 0.7799, 0.9863, 0.9159], ["Tm", 0.9577, 0.1879, 0.9347], ["O", 0.2302, 0.8657, 0.8531], ["O", 0.6675, 0.7828, 0.8636], ["O", 0.4135, 0.7776, 0.9042], ["O", 0.81, 0.2943, 0.8086], ["N", 0.0527, 0.6586, 0.9684], ["Tm", 0.9083, 0.515, 0.9367], ["O", 0.6546, 0.3064, 0.6313], ["Tm", 0.3203, 0.4678, 0.8229], ["Tm", 0.7803, 0.4574, 0.8265], ["Sc", 0.523, 0.5396, 0.7144], ["N", 0.8402, 0.9838, 0.8199], ["N", 0.496, 0.6629, 0.7982], ["O", 0.5717, 0.3077, 0.8057], ["O", 0.9763, 0.612, 0.8475], ["N", 0.7861, 0.3522, 0.6854], ["Sc", 0.6105, 0.3128, 0.7118], ["O", 0.8475, 0.3035, 0.9238], ["O", 0.1702, 0.8682, 0.6311], ["O", 0.9878, 0.1259, 0.7491], ["O", 0.3303, 0.1462, 0.8715], ["Tm", 0.3892, 0.3817, 0.6558], ["N", 0.1441, 0.267, 0.908], ["Sc", 0.8614, 0.8627, 0.9307], ["O", 0.5859, 0.4566, 0.6842], ["Tm", 0.4766, 0.8265, 0.6552], ["O", 0.6804, 0.3864, 0.9609], ["N", 0.7469, 0.754, 0.7172], ["O", 0.1617, 0.0286, 0.8049], ["Tm", 0.655, 0.2147, 0.7757], ["Tm", 0.0222, 0.7489, 0.8856], ["O", 0.9654, 0.4974, 0.6321], ["O", 0.4801, 0.0022, 0.6343], ["Tm", 0.1415, 0.0494, 0.85], ["Tm", 0.1067, 0.6838, 0.6544], ["Tm", 0.247, 0.7568, 0.9349], ["O", 0.8424, 0.6558, 0.92], ["O", 0.3393, 0.6527, 0.9591], ["Tm", 0.2748, 0.6061, 0.7034], ["Tm", 0.7298, 0.0983, 0.8297], ["O", 0.1431, 0.2439, 0.8391], ["N", 0.4366, 0.1576, 0.7561], ["N", 0.5694, 0.5301, 0.6324], ["N", 0.208, 0.6167, 0.8012], ["N", 0.4854, 0.506, 0.9085], ["O", 0.305, 0.8079, 0.6865], ["O", 0.2957, 0.8639, 0.7632], ["O", 0.7905, 0.3006, 0.74], ["Tm", 0.4891, 0.8337, 0.7769], ["O", 0.5425, 0.0204, 0.8007], ["Sc", 0.9429, 0.4792, 0.7165], ["Tm", 0.4666, 0.642, 0.8784], ["O", 0.313, 0.4051, 0.7024], ["Sc", 0.9531, 0.8036, 0.7036], ["Sc", 0.6167, 0.8367, 0.7164], ["O", 0.874, 0.1955, 0.8671], ["Tm", 0.629, 0.5546, 0.9423], ["N", 0.9942, 0.9373, 0.8856], ["Sc", 0.7219, 0.2275, 0.8886], ["Tm", 0.4586, 0.3467, 0.7754], ["Tm", 0.8283, 0.1391, 0.7239], ["Sc", 0.7652, 0.4726, 0.6554], ["O", 0.1143, 0.3396, 0.9636], ["N", 0.6046, 0.4655, 0.7432], ["O", 0.0807, 0.5188, 0.6832], ["Tm", 0.5765, 0.8659, 0.9358], ["O", 0.9429, 0.6593, 0.7364], ["Tm", 0.2759, 0.5276, 0.7668], ["N", 0.8967, 0.6902, 0.6668], ["Tm", 0.5023, 0.3573, 0.8782], ["Tm", 0.0069, 0.333, 0.657], ["Tm", 0.1444, 0.1884, 0.7168], ["Sc", 0.3903, 0.9974, 0.8805], ["Tm", 0.3082, 0.0286, 0.6597], ["O", 0.443, 0.4502, 0.9661], ["O", 0.9965, 0.2128, 0.6937], ["Tm", 0.6587, 0.1563, 0.6608], ["O", 0.3401, 0.1562, 0.9578], ["N", 0.257, 0.3378, 0.7821], ["Tm", 0.186, 0.0858, 0.9223], ["N", 0.1559, 0.9972, 0.7025], ["O", 0.2969, 0.6764, 0.6337], ["N", 0.5017, 0.9886, 0.9575], ["O", 0.8343, 0.1769, 0.6341], ["O", 0.3324, 0.1921, 0.6339], ["Sc", 0.1721, 0.6601, 0.8411], ["Tm", 0.3468, 0.0276, 0.7938], ["Tm", 0.6978, 0.7484, 0.8202], ["O", 0.5301, 0.1895, 0.9064], ["O", 0.4836, 0.4889, 0.8481], ["N", 0.6852, 0.7667, 0.9586], ["Sc", 0.829, 0.9719, 0.8745]]}, "structure_after_r2scan": {"lattice_angstrom": [[9.567, 5.524, 0.0], [-9.567, 5.524, 0.0], [0.0, 0.0, 47.244]], "sites_fractional": [["Ga", 0.9957, 0.5017, 0.5938], ["Ga", 0.1709, 0.8416, 0.5932], ["Ga", 0.9994, 0.0046, 0.5874], ["Ga", 0.1733, 0.3424, 0.5965], ["Ga", 0.3272, 0.6671, 0.5952], ["Ga", 0.3364, 0.1745, 0.5949], ["Ga", 0.51, 0.5101, 0.5952], ["Ga", 0.6648, 0.8372, 0.5946], ["Ga", 0.4978, 0.0046, 0.5946], ["Ga", 0.6603, 0.331, 0.594], ["Ga", 0.8272, 0.6661, 0.5886], ["Ga", 0.8336, 0.1727, 0.5957], ["N", 0.1623, 0.67, 0.5802], ["N", 0.3348, 0.0084, 0.5799], ["N", 0.1672, 0.1719, 0.581], ["N", 0.3377, 0.5058, 0.5811], ["N", 0.4968, 0.8359, 0.5812], ["N", 0.4992, 0.3375, 0.5797], ["N", 0.6695, 0.6775, 0.5784], ["N", 0.8324, 0.0047, 0.5807], ["N", 0.6666, 0.167, 0.5802], ["N", 0.8287, 0.5004, 0.5798], ["N", 0.9979, 0.8352, 0.5802], ["N", 0.0036, 0.3377, 0.5813], ["Ga", 0.1666, 0.6666, 0.5392], ["Ga", 0.3349, 0.0021, 0.5391], ["Ga", 0.1694, 0.1701, 0.5389], ["Ga", 0.3342, 0.5011, 0.5399], ["Ga", 0.4988, 0.8335, 0.5398], ["Ga", 0.5001, 0.334, 0.5392], ["Ga", 0.6652, 0.6675, 0.5379], ["Ga", 0.8309, 0.0006, 0.5387], ["Ga", 0.6664, 0.1662, 0.5394], ["Ga", 0.8325, 0.4984, 0.5384], ["Ga", 0.0006, 0.8329, 0.5378], ["Ga", 0.001, 0.3336, 0.5399], ["N", 0.0, 0.5, 0.5254], ["N", 0.1667, 0.8333, 0.5254], ["N", 0.0, 0.0, 0.5254], ["N", 0.1667, 0.3333, 0.5254], ["N", 0.3333, 0.6667, 0.5254], ["N", 0.3333, 0.1667, 0.5254], ["N", 0.5, 0.5, 0.5254], ["N", 0.6667, 0.8333, 0.5254], ["N", 0.5, 0.0, 0.5254], ["N", 0.6667, 0.3333, 0.5254], ["N", 0.8333, 0.6667, 0.5254], ["N", 0.8333, 0.1667, 0.5254], ["Ga", 0.0, 0.5, 0.4839], ["Ga", 0.1667, 0.8333, 0.4839], ["Ga", 0.0, 0.0, 0.4839], ["Ga", 0.1667, 0.3333, 0.4839], ["Ga", 0.3333, 0.6667, 0.4839], ["Ga", 0.3333, 0.1667, 0.4839], ["Ga", 0.5, 0.5, 0.4839], ["Ga", 0.6667, 0.8333, 0.4839], ["Ga", 0.5, 0.0, 0.4839], ["Ga", 0.6667, 0.3333, 0.4839], ["Ga", 0.8333, 0.6667, 0.4839], ["Ga", 0.8333, 0.1667, 0.4839], ["N", 0.1667, 0.6667, 0.4704], ["N", 0.3333, 1.0, 0.4704], ["N", 0.1667, 0.1667, 0.4704], ["N", 0.3333, 0.5, 0.4704], ["N", 0.5, 0.8333, 0.4704], ["N", 0.5, 0.3333, 0.4704], ["N", 0.6667, 0.6667, 0.4704], ["N", 0.8333, 1.0, 0.4704], ["N", 0.6667, 0.1667, 0.4704], ["N", 0.8333, 0.5, 0.4704], ["N", 0.0, 0.8333, 0.4704], ["N", 1.0, 0.3333, 0.4704], ["Ga", 0.1667, 0.6667, 0.429], ["Ga", 0.3333, 1.0, 0.429], ["Ga", 0.1667, 0.1667, 0.429], ["Ga", 0.3333, 0.5, 0.429], ["Ga", 0.5, 0.8333, 0.429], ["Ga", 0.5, 0.3333, 0.429], ["Ga", 0.6667, 0.6667, 0.429], ["Ga", 0.8333, 1.0, 0.429], ["Ga", 0.6667, 0.1667, 0.429], ["Ga", 0.8333, 0.5, 0.429], ["Ga", 0.0, 0.8333, 0.429], ["Ga", 1.0, 0.3333, 0.429], ["N", 0.0, 0.5, 0.4154], ["N", 0.1667, 0.8333, 0.4154], ["N", 0.0, 0.0, 0.4154], ["N", 0.1667, 0.3333, 0.4154], ["N", 0.3333, 0.6667, 0.4154], ["N", 0.3333, 0.1667, 0.4154], ["N", 0.5, 0.5, 0.4154], ["N", 0.6667, 0.8333, 0.4154], ["N", 0.5, 0.0, 0.4154], ["N", 0.6667, 0.3333, 0.4154], ["N", 0.8333, 0.6667, 0.4154], ["N", 0.8333, 0.1667, 0.4154], ["Ga", 0.0, 0.5, 0.374], ["Ga", 0.1667, 0.8333, 0.374], ["Ga", 0.0, 0.0, 0.374], ["Ga", 0.1667, 0.3333, 0.374], ["Ga", 0.3333, 0.6667, 0.374], ["Ga", 0.3333, 0.1667, 0.374], ["Ga", 0.5, 0.5, 0.374], ["Ga", 0.6667, 0.8333, 0.374], ["Ga", 0.5, 0.0, 0.374], ["Ga", 0.6667, 0.3333, 0.374], ["Ga", 0.8333, 0.6667, 0.374], ["Ga", 0.8333, 0.1667, 0.374], ["N", 0.1667, 0.6667, 0.3604], ["N", 0.3333, 1.0, 0.3604], ["N", 0.1667, 0.1667, 0.3604], ["N", 0.3333, 0.5, 0.3604], ["N", 0.5, 0.8333, 0.3604], ["N", 0.5, 0.3333, 0.3604], ["N", 0.6667, 0.6667, 0.3604], ["N", 0.8333, 1.0, 0.3604], ["N", 0.6667, 0.1667, 0.3604], ["N", 0.8333, 0.5, 0.3604], ["N", 0.0, 0.8333, 0.3604], ["N", 1.0, 0.3333, 0.3604], ["H", 0.3333, 1.0, 0.3389], ["H", 0.1667, 0.1667, 0.3389], ["H", 0.3333, 0.5, 0.3389], ["H", 0.5, 0.8333, 0.3389], ["H", 0.6667, 0.6667, 0.3389], ["H", 0.6667, 0.1667, 0.3389], ["H", 0.8333, 0.5, 0.3389], ["H", 0.0, 0.8333, 0.3389], ["H", 1.0, 0.3333, 0.3389], ["Ga", 0.0148, 0.5202, 0.0001], ["Ga", 0.1529, 0.8078, 0.9988], ["Ga", 0.0082, 0.0036, 0.9935], ["Ga", 0.1604, 0.3312, 0.0004], ["Ga", 0.3395, 0.661, 0.9997], ["Ga", 0.3303, 0.1587, 0.9969], ["Ga", 0.4885, 0.4857, 0.0031], ["Ga", 0.6718, 0.8169, 0.9966], ["Ga", 0.4962, 0.9858, 0.9969], ["Ga", 0.6713, 0.342, 0.0008], ["Ga", 0.8352, 0.668, 0.0041], ["Ga", 0.8305, 0.1644, 0.0068], ["N", 0.182, 0.6664, 0.017], ["N", 0.3255, 0.9869, 0.011], ["N", 0.168, 0.1658, 0.012], ["N", 0.3272, 0.4932, 0.0152], ["N", 0.5094, 0.8279, 0.0125], ["N", 0.4971, 0.3215, 0.0142], ["N", 0.6621, 0.6532, 0.0152], ["N", 0.8362, 0.9968, 0.0113], ["N", 0.6622, 0.1658, 0.0124], ["N", 0.8383, 0.5024, 0.0145], ["N", 0.0008, 0.8364, 0.0127], ["N", 0.9948, 0.3379, 0.0139], ["Ga", 0.1694, 0.6674, 0.0563], ["Ga", 0.3319, 0.9979, 0.053], ["Ga", 0.1673, 0.1661, 0.0536], ["Ga", 0.3319, 0.5001, 0.0555], ["Ga", 0.501, 0.8323, 0.0537], ["Ga", 0.4985, 0.3307, 0.055], ["Ga", 0.6654, 0.6653, 0.0558], ["Ga", 0.834, 0.9968, 0.0541], ["Ga", 0.6636, 0.1661, 0.0549], ["Ga", 0.834, 0.4998, 0.0557], ["Ga", 0.0018, 0.8357, 0.0545], ["Ga", 0.0013, 0.3361, 0.0554], ["N", 0.0, 0.5, 0.0685], ["N", 0.1667, 0.8333, 0.0685], ["N", 0.0, 0.0, 0.0685], ["N", 0.1667, 0.3333, 0.0685], ["N", 0.3333, 0.6667, 0.0685], ["N", 0.3333, 0.1667, 0.0685], ["N", 0.5, 0.5, 0.0685], ["N", 0.6667, 0.8333, 0.0685], ["N", 0.5, 0.0, 0.0685], ["N", 0.6667, 0.3333, 0.0685], ["N", 0.8333, 0.6667, 0.0685], ["N", 0.8333, 0.1667, 0.0685], ["Ga", 0.0, 0.5, 0.1099], ["Ga", 0.1667, 0.8333, 0.1099], ["Ga", 0.0, 0.0, 0.1099], ["Ga", 0.1667, 0.3333, 0.1099], ["Ga", 0.3333, 0.6667, 0.1099], ["Ga", 0.3333, 0.1667, 0.1099], ["Ga", 0.5, 0.5, 0.1099], ["Ga", 0.6667, 0.8333, 0.1099], ["Ga", 0.5, 0.0, 0.1099], ["Ga", 0.6667, 0.3333, 0.1099], ["Ga", 0.8333, 0.6667, 0.1099], ["Ga", 0.8333, 0.1667, 0.1099], ["N", 0.1667, 0.6667, 0.1235], ["N", 0.3333, 1.0, 0.1235], ["N", 0.1667, 0.1667, 0.1235], ["N", 0.3333, 0.5, 0.1235], ["N", 0.5, 0.8333, 0.1235], ["N", 0.5, 0.3333, 0.1235], ["N", 0.6667, 0.6667, 0.1235], ["N", 0.8333, 1.0, 0.1235], ["N", 0.6667, 0.1667, 0.1235], ["N", 0.8333, 0.5, 0.1235], ["N", 0.0, 0.8333, 0.1235], ["N", 1.0, 0.3333, 0.1235], ["Ga", 0.1667, 0.6667, 0.1649], ["Ga", 0.3333, 1.0, 0.1649], ["Ga", 0.1667, 0.1667, 0.1649], ["Ga", 0.3333, 0.5, 0.1649], ["Ga", 0.5, 0.8333, 0.1649], ["Ga", 0.5, 0.3333, 0.1649], ["Ga", 0.6667, 0.6667, 0.1649], ["Ga", 0.8333, 1.0, 0.1649], ["Ga", 0.6667, 0.1667, 0.1649], ["Ga", 0.8333, 0.5, 0.1649], ["Ga", 0.0, 0.8333, 0.1649], ["Ga", 1.0, 0.3333, 0.1649], ["N", 0.0, 0.5, 0.1785], ["N", 0.1667, 0.8333, 0.1785], ["N", 0.0, 0.0, 0.1785], ["N", 0.1667, 0.3333, 0.1785], ["N", 0.3333, 0.6667, 0.1785], ["N", 0.3333, 0.1667, 0.1785], ["N", 0.5, 0.5, 0.1785], ["N", 0.6667, 0.8333, 0.1785], ["N", 0.5, 0.0, 0.1785], ["N", 0.6667, 0.3333, 0.1785], ["N", 0.8333, 0.6667, 0.1785], ["N", 0.8333, 0.1667, 0.1785], ["Ga", 0.0, 0.5, 0.2199], ["Ga", 0.1667, 0.8333, 0.2199], ["Ga", 0.0, 0.0, 0.2199], ["Ga", 0.1667, 0.3333, 0.2199], ["Ga", 0.3333, 0.6667, 0.2199], ["Ga", 0.3333, 0.1667, 0.2199], ["Ga", 0.5, 0.5, 0.2199], ["Ga", 0.6667, 0.8333, 0.2199], ["Ga", 0.5, 0.0, 0.2199], ["Ga", 0.6667, 0.3333, 0.2199], ["Ga", 0.8333, 0.6667, 0.2199], ["Ga", 0.8333, 0.1667, 0.2199], ["N", 0.1667, 0.6667, 0.2334], ["N", 0.3333, 1.0, 0.2334], ["N", 0.1667, 0.1667, 0.2334], ["N", 0.3333, 0.5, 0.2334], ["N", 0.5, 0.8333, 0.2334], ["N", 0.5, 0.3333, 0.2334], ["N", 0.6667, 0.6667, 0.2334], ["N", 0.8333, 1.0, 0.2334], ["N", 0.6667, 0.1667, 0.2334], ["N", 0.8333, 0.5, 0.2334], ["N", 0.0, 0.8333, 0.2334], ["N", 1.0, 0.3333, 0.2334], ["H", 0.3333, 1.0, 0.255], ["H", 0.1667, 0.1667, 0.255], ["H", 0.3333, 0.5, 0.255], ["H", 0.5, 0.8333, 0.255], ["H", 0.6667, 0.6667, 0.255], ["H", 0.6667, 0.1667, 0.255], ["H", 0.8333, 0.5, 0.255], ["H", 0.0, 0.8333, 0.255], ["H", 1.0, 0.3333, 0.255], ["Sc", 0.5333, 0.1747, 0.9467], ["Tm", 0.0582, 0.1301, 0.793], ["O", 0.086, 0.6067, 0.9091], ["Tm", 0.6982, 0.7036, 0.661], ["N", 0.486, 0.1422, 0.6898], ["Tm", 0.1177, 0.6865, 0.7698], ["O", 0.4475, 0.6864, 0.7378], ["N", 0.0242, 0.0169, 0.9538], ["Tm", 0.3494, 0.9958, 0.7228], ["Tm", 0.3031, 0.4516, 0.9372], ["O", 0.6749, 0.9965, 0.6889], ["N", 0.1378, 0.5529, 0.7396], ["O", 0.6526, 0.9893, 0.7492], ["O", 0.1945, 0.3572, 0.6354], ["O", 0.7095, 0.3674, 0.8676], ["O", 0.5134, 0.6907, 0.6838], ["Sc", 0.7761, 0.6483, 0.7557], ["O", 0.6644, 0.8386, 0.6331], ["O", 0.236, 0.9081, 0.9115], ["O", 0.2478, 0.5227, 0.8584], ["Sc", 0.0946, 0.3141, 0.8704], ["O", 0.7861, 0.6095, 0.7984], ["O", 0.5871, 0.0417, 0.8661], ["N", 0.7867, 0.9767, 0.9157], ["Tm", 0.9622, 0.1829, 0.9337], ["O", 0.2313, 0.8566, 0.8535], ["O", 0.6736, 0.7712, 0.8644], ["O", 0.4142, 0.7562, 0.9056], ["O", 0.817, 0.2791, 0.8082], ["N", 0.0564, 0.6585, 0.9687], ["Tm", 0.9131, 0.5079, 0.9368], ["O", 0.6626, 0.3133, 0.6317], ["Tm", 0.3298, 0.4596, 0.8219], ["Tm", 0.7845, 0.439, 0.826], ["Sc", 0.5367, 0.5485, 0.7145], ["N", 0.8524, 0.9732, 0.8225], ["N", 0.5065, 0.651, 0.7968], ["O", 0.5643, 0.2752, 0.807], ["O", 0.9829, 0.5994, 0.8467], ["N", 0.7964, 0.349, 0.686], ["Sc", 0.6153, 0.3113, 0.7135], ["O", 0.8427, 0.2912, 0.9251], ["O", 0.1716, 0.8701, 0.6308], ["O", 0.9896, 0.1251, 0.7489], ["O", 0.329, 0.136, 0.8716], ["Tm", 0.3969, 0.3828, 0.6568], ["N", 0.1499, 0.2653, 0.9072], ["Sc", 0.8709, 0.8575, 0.9309], ["O", 0.5977, 0.464, 0.6839], ["Tm", 0.4828, 0.8289, 0.6551], ["O", 0.684, 0.3817, 0.9612], ["N", 0.7538, 0.7588, 0.7183], ["O", 0.1685, 0.0195, 0.8034], ["Tm", 0.6669, 0.1902, 0.7738], ["Tm", 0.0299, 0.7396, 0.8853], ["O", 0.9736, 0.5005, 0.6322], ["O", 0.4841, 0.0043, 0.6339], ["Tm", 0.142, 0.034, 0.8485], ["Tm", 0.112, 0.687, 0.6552], ["Tm", 0.2522, 0.7508, 0.9351], ["O", 0.8486, 0.6481, 0.9199], ["O", 0.3448, 0.6504, 0.9604], ["Tm", 0.2841, 0.6086, 0.7031], ["Tm", 0.7345, 0.0855, 0.8309], ["O", 0.1517, 0.2355, 0.8379], ["N", 0.4642, 0.1672, 0.7541], ["N", 0.5707, 0.5341, 0.6322], ["N", 0.2254, 0.6215, 0.8002], ["N", 0.4879, 0.4923, 0.9077], ["O", 0.3119, 0.8118, 0.6853], ["O", 0.309, 0.8724, 0.7641], ["O", 0.8059, 0.3091, 0.7405], ["Tm", 0.4843, 0.8228, 0.7785], ["O", 0.5469, 0.0064, 0.8028], ["Sc", 0.9523, 0.4879, 0.7175], ["Tm", 0.4715, 0.6321, 0.8781], ["O", 0.3237, 0.4146, 0.703], ["Sc", 0.9616, 0.8097, 0.7049], ["Sc", 0.6247, 0.844, 0.7178], ["O", 0.8803, 0.1887, 0.8681], ["Tm", 0.6338, 0.546, 0.9417], ["N", 0.0031, 0.93, 0.8867], ["Sc", 0.7253, 0.2158, 0.8891], ["Tm", 0.4825, 0.3553, 0.7763], ["Tm", 0.8386, 0.1476, 0.722], ["Sc", 0.7725, 0.4739, 0.6577], ["O", 0.1176, 0.3369, 0.9633], ["N", 0.618, 0.4724, 0.7424], ["O", 0.088, 0.5226, 0.6835], ["Tm", 0.5829, 0.8576, 0.9359], ["O", 0.9535, 0.667, 0.7369], ["Tm", 0.2835, 0.5213, 0.7654], ["N", 0.9062, 0.6917, 0.6684], ["Tm", 0.5074, 0.3457, 0.877], ["Tm", 0.0121, 0.336, 0.6577], ["Tm", 0.1568, 0.1947, 0.7191], ["Sc", 0.3927, 0.9918, 0.8803], ["Tm", 0.3072, 0.0295, 0.6606], ["O", 0.447, 0.4493, 0.9659], ["O", 0.0127, 0.2192, 0.6939], ["Tm", 0.6616, 0.1576, 0.661], ["O", 0.3468, 0.1524, 0.9575], ["N", 0.2667, 0.3268, 0.7799], ["Tm", 0.1933, 0.0825, 0.9207], ["N", 0.1644, 0.0008, 0.7032], ["O", 0.303, 0.6789, 0.6333], ["N", 0.5099, 0.9855, 0.9575], ["O", 0.8401, 0.1785, 0.6339], ["O", 0.3347, 0.1935, 0.6337], ["Sc", 0.1813, 0.6541, 0.8403], ["Tm", 0.3707, 0.0462, 0.7944], ["Tm", 0.7005, 0.7298, 0.8212], ["O", 0.5315, 0.1811, 0.9061], ["O", 0.4981, 0.4843, 0.8465], ["N", 0.6946, 0.7596, 0.9594], ["Sc", 0.8369, 0.9599, 0.8741]]}, "definitions": "The barrier for holes is the channel's valence edge less the insulator's, and that for electrons is the insulator's conduction edge less the channel's. By our own rule, the glass's valence edge passes over one filled level for every 20 anions, which in oxides usually puts it 0.2 to 0.7 eV under the highest, and with nitrogen can put it further. Its conduction edge passes over up to as many empty levels that are spread over fewer than ten atoms.", "run_times": ["r²SCAN and HSE06 on the channel's crystal in our DFT code (4 atoms): 11 s on 16 vCPUs (Intel Xeon).", "melt, quench and vibrations of the glass with PET-MAD, 6 runs (106 atoms): 670 to 1,798 s each on 4 vCPUs (AMD EPYC, Intel Xeon).", "r²SCAN relaxation of the glass in our DFT code, 6 runs (106 atoms): 240 to 639 s each on 16 vCPUs (Intel Xeon).", "levels of the glass in our DFT code, once with HSE06 and twice with dielectric-dependent PBE0, 6 runs (106 atoms): 385 to 1,136 s each on 16 vCPUs (Intel Xeon).", "melt and quench of the insulator on the channel with PET-MAD, 10 runs (284 atoms): 977 to 1,979 s each on 16 vCPUs (AMD EPYC, Intel Xeon).", "r²SCAN relaxation of the stack in our DFT code, 10 runs (374 atoms): 636 to 2,312 s each on 16 vCPUs (Intel Xeon)."]}